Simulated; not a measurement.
{"formula": "Sm2CoScO6", "space_group": "P2_1/c", "property": "point defect", "of": {"defect": "Mg on Sc's site"}, "method": {"name": "r²SCAN supercell at one k-point, searched from several starting structures in PBEsol, relaxed in VASP, given its energies by single points in our DFT code, corrected for its size, and set against HSE06's band edges", "program": "VASP 6.6.1 for the supercells' structures, with our DFT code for their energies, our DFT code for the band edges and the permittivity, and pydefect 0.10.1 for the correction", "known_error": "Twenty-four acceptors' levels were 0.26 eV from measured ones on average, and mostly too deep, and localised holes were up to 0.8 eV too deep; formation energies were 0.5 eV off for Schottky and Frenkel pairs, nearly all in halides, and a like calculation of neutral oxygen vacancies was 0.8 eV off. All those tests but the oxygen vacancies' had VASP's energies for the supercells, and not our DFT code's. The cells weren't relaxed again in our DFT code, which would usually change the energies only slightly. A capture's relaxation and emission peak are more sensitive to that."}, "notes": ["Charges from +1 to −1 were calculated, in a supercell of 80 atoms whose images lie 10.8 Å apart. There, at one mean-value k-point, away from Γ, VASP relaxed eight defect structures with PBEsol, and then, with r²SCAN, the best at each charge that the defect held. A relaxation stops, often at its first step in the second functional, once it is predicted to gain under 4 meV more in the first or 8 meV in the second, and that gain is counted. One that runs out of steps may have up to 50 meV left. The size correction (after Kumagai and Oba) uses a static permittivity of 17.7 to 19.8 by axis.", "Aligned by the mean electrostatic potential, HSE06's valence-band top lies 1.56 eV below r²SCAN's, and its conduction-band bottom 0.74 eV above r²SCAN's, whose gap is 2.01 eV with the supercell's settings. The 4f electrons of Sm are held in the core, so any band edge, level or trapping that they would bring is left out. Unless it is said below, a deep level stays put while those edges move, so its depth changes by that edge's shift.", "Only the nearest neighbours are listed, so longer bonds may be left out. The host's Co may turn high-spin beside a defect, which wasn't sought, so lower states may have been missed. HSE06 may make the gap of a non-magnetic compound of Co far too wide, as it does pyrite's by over 1 eV, so levels may lie nearer one edge or both than is given. The edges' error also passes into the formation energies of charged states, and of those with a shallow or localised carrier.", "The remaining notes are on the crystal's structure and ground state.", "Sm is calculated as trivalent, with its 4f electrons held in the core, so their moment and levels are left out. Its PAW file is pslibrary's, regenerated with an added f projector that was set by agreement with VASP.", "Sm's empty 4f level may really lie below the conduction band, and narrow the gap.", "The gap in r²SCAN is usually too narrow, unless a real 4f level lies inside it."], "caution": "Some of these results are doubtful; see the notes after them.", "structure": {"cell": {"a": 5.378, "b": 5.567, "c": 9.348, "beta": 124.58}, "sites": [["Sm", "4e", 0.2346, 0.0569, 0.7495], ["Co", "2a", 0, 0, 0], ["Sc", "2d", 0.5, 0, 0.5], ["O", "4e", 0.143, 0.2135, 0.4504], ["O", "4e", 0.2396, 0.6965, 0.4523], ["O", "4e", 0.3322, 0.0264, 0.2398]], "relaxed_in": "r²SCAN", "starting_structure": "a calculated one from the Alexandria database"}, "values": {"host_band_gap_eV": 4.3, "stable_charges": [0, -1], "further_charges_may_be_stable": true, "transition_levels": [{"charges": "0/-1", "above_valence_band_eV": 0.66, "below_conduction_band_eV": 3.65, "kind": "hole localised at the defect"}], "formation_energy_with_fermi_level_at_valence_band_top_eV": {"0": 1.06, "-1": 1.72}, "formation_energy_with_fermi_level_in_mid_gap_eV": -0.43, "growth_for_these_energies": {"favours_the_defect": "most", "chemical_potentials_from_elements_at_0_K_eV": {"Mg": -4.85, "Sc": -8.15}, "in_equilibrium_with": ["the phases into which the crystal would decompose, in its place", "O₂ gas at 1000 K and 1 bar", "solid SmScO₃ from the Materials Project", "solid Sm₂O₃ from the Materials Project", "solid MgO from the Materials Project"]}, "unpaired_electrons": {"0": 1, "-1": 0}, "capture_of_a_carrier": {"charge_before": 0, "captures": "electron", "zero_phonon_line_eV": 3.65, "relaxation_energy_eV": 0.6, "mean_phonon_energy_meV": 74, "huang_rhys_factor": 8.0, "classical_barrier_to_nonradiative_capture_eV": 3.89, "emission_peak_if_radiative_eV": 3.05, "emission_width_at_300_K_eV": 0.52}}, "ground_state": {"method": "r²SCAN", "program": "our DFT code", "energy_above_hull_meV_per_atom": 9, "magnetic_order_without_4f_moments": "none"}, "notes_on_the_results": {"notes": ["The formation energies and levels are from single points in our DFT code with r²SCAN, at the same k-point, on the structures that VASP relaxed: the perfect cell's and the defect's at a charge of −1, and also as the trapped hole distorts it. The elements' energies are our DFT code's too, as the chemical potentials are. The structures, the spins, the orbitals that decide which states count and the relaxation that follows a capture are VASP's. So are r²SCAN's own gap and band edges above, and the energy by which the perfect crystal traps a carrier, which therefore compares only roughly with the energies here. Our DFT code holds the 4f electrons of Sm in the core too, with an f projector that was set by agreement with VASP.", "At the level (0/−1) the hole is localised on a single Co (one with 6 O neighbours). Its energy is taken from the orbital that it empties, in the distorted cell with that orbital filled, since r²SCAN would spread it out, and moves with the valence-band top from r²SCAN to HSE06. It isn't known whether the defect can turn positive, since no starting structure put a second hole into the first one's distortion.", "At a charge of −1, it has 6 O at 2.04 to 2.07 Å, where Sc had 6 O at 2.07 Å. At a charge of 0 the defect has the localised hole. 78% of its orbital is on one Co, with 6% on one O nearby. The Co's 6 bonds to O, of 1.93 Å, shorten by between 0.02 and 0.08 Å.", "These energies put the crystal 9 meV per atom above its competing phases of other formulas, which is within the functional's error, so it is taken as level with them, which narrows the chemical potentials' range or fixes them.", "At a charge of 0 the defect can capture an electron from the conduction-band bottom, which frees 3.65 eV. The atoms then move, by 1.5 amu^½ Å in mass-weighted distance, and give 0.60 eV to phonons, so the emission peaks at 3.05 eV. Of that relaxation, 0.24 eV is the correction for the cell's size, mostly for the ions' polarisation beyond it. The motion and its forces are only those within the cell. By the forces that set off that motion, the phonons' mean energy is 74 meV, and so the Huang–Rhys factor is 8.0. That makes the band 0.50 eV wide at half its height in the cold, and 0.52 eV at 300 K. The two states' parabolas cross 3.9 eV up, which is the classical barrier to capture without light. Any error in HSE06's gap passes into these energies. Stiff modes rule the phonons' mean energy, so the Huang–Rhys factor is a lower bound. In our tests in GaN, this method's emission peaks were 0.15 to 0.9 eV too low.", "By this method a hole also traps itself in the perfect crystal, by 0.42 eV, so no more than the rest of its depth binds it to the defect.", "O₂ is taken as no richer than at 1000 K and 1 bar, and all else is at 0 K. With the Fermi level less than 2.59 eV below the conduction-band bottom its energy is below zero, so it would form until it had pushed the Fermi level back."]}, "run_times": {"this_property": ["Our DFT code, r²SCAN single point (20 atoms, 36 k-points): 12 s on 4 vCPUs (Intel Xeon).", "Our DFT code, HSE06 single point with band energies (20 atoms, 54 k-points, bands at 3 k-points): 1.9 min on 16 vCPUs (AMD EPYC).", "Our DFT code, r²SCAN single point with band energies (20 atoms, 90 k-points, bands at 4 k-points): 24 s on 4 vCPUs (Intel Xeon).", "Our DFT code, r²SCAN DFPT Γ-point phonons, permittivity and Born charges with their ground state (20 atoms, 72 k-points, 288-point k-mesh for the field's response in a reduced basis): 17 min on 16 vCPUs (Intel Xeon).", "pydefect, finite-size charge corrections, 13 runs: 2 to 5 s each on 4 vCPUs (AMD EPYC), summing to 35 s.", "Our DFT code, r²SCAN single point, 3 runs (80 atoms, 1 k-point): from 28 s to 61 s (charged cell) on 16 vCPUs (Intel Xeon), summing to 2.0 min.", "Our DFT code, r²SCAN single point with band energies (20 atoms, 90 k-points, bands at 14 k-points): 24 s on 16 vCPUs (Intel Xeon).", "Its runs, timed or not, include those on the perfect crystal, and any on an element, but not those behind its hull of competing phases."]}}